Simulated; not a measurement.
{"formula": "Mg3Pt4In4", "space_group": "Immm", "property": "Bader charges", "method": {"name": "r²SCAN, with Bader's analysis of the density", "program": "our DFT code", "known_error": "In our tests on over 100 crystals, our DFT code's and VASP's mean charges of an element differed by 0.01 e in the median, and by about 0.3 e at most, in perchlorates, where our DFT code's match a calculation with all the electrons."}, "notes": ["Sites are numbered by element in the order of the structure's list, and are given only where an element's atoms differ by 0.05 e or more.", "A Bader charge is not an oxidation state: in a salt it's usually smaller, and in an alloy it also counts how the atoms share the space.", "Our own script averages the atoms' charges, and gives any maximum of the density on a bond between two like atoms of a non-metal or metalloid to those atoms.", "Electrons between the atoms, as in an electride, count as an atom's unless the density has a maximum there.", "The values leave out spin–orbit coupling."], "structure": {"cell": {"a": 3.136, "b": 8.116, "c": 16.307}, "sites": [["Mg", "2a", 0, 0, 0], ["Mg", "4j", 0.5, 0, 0.4079], ["Pt", "4h", 0, 0.2183, 0.5], ["Pt", "4i", 0, 0, 0.2614], ["In", "8l", 0, 0.3041, 0.3393]], "relaxed_in": "r²SCAN", "starting_structure": "a calculated one from the Alexandria database"}, "values": {"mean_charges_e": {"Mg": 1.61, "Pt": -1.67, "In": 0.46}, "charges_of_unlike_sites_e": {"Pt1": -1.95, "Pt2": -1.38}, "mean_basin_volumes_Å3": {"Mg": 6.0, "Pt": 27.7, "In": 19.6}}, "ground_state": {"method": "r²SCAN", "program": "our DFT code", "energy_above_hull_meV_per_atom": 96, "magnetic_order": "none"}, "run_times": {"this_property": ["Our DFT code, r²SCAN single point with Bader charges (11 atoms, 480 k-points): 17 s on 16 vCPUs (Intel Xeon)."]}}